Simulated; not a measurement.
{"formula": "Cs2CePu2Se6", "space_group": "C2/m", "property": "band gap", "method": {"name": "HSE06, without phonons or spin–orbit coupling", "program": "dft", "known_error": "We have no test on such magnets, and in our tests on four magnetic dioxides of actinides HSE06 missed the measured gap by 0.3 eV on average."}, "notes": ["The least direct gap is taken within one spin.", "HSE06's band edges were sought on its k-mesh, at points where the ground state's bands lie at or near their edges, and where its own levels pointed to a narrower gap. So a place that symmetry doesn't fix is usually taken from those bands, and is only rough.", "HSE06 with spin–orbit coupling isn't set up here for magnets.", "Spin–orbit coupling, which is left out, splits a partly filled f shell, and may change this gap markedly.", "Coordinates of k are in the reciprocal axes of the conventional cell.", "The remaining notes are on the crystal's structure and ground state.", "r²SCAN leaves the 4f electron of trivalent Ce at the Fermi level, which can make an insulator a metal. A partly filled 4f shell has several states in r²SCAN, and a calculation can end in one that is up to 0.1 eV per atom above the lowest.", "A partly filled 5f shell has several states in r²SCAN, and a calculation can end in one that is up to 0.1 eV per atom above the lowest, with another gap and another ranking of the magnetic orders.", "r²SCAN puts the filled 5f levels of plutonium too high and the empty ones too low, so the real gap may be much wider than r²SCAN's.", "The ground state's two gaps alone don't show whether spin–orbit coupling has inverted the bands.", "r²SCAN+rVV10 can choose the wrong magnetic order, or give one to a crystal that really has none."], "caution": "The crystal's structure or ground state is in some doubt; see the notes after the results.", "values": {"band_gap_eV": 1.02, "gap_type": "indirect", "valence_top_at": "Γ", "conduction_bottom_at": "zone-boundary point k = (0, 1, 0)", "least_direct_gap_eV": 1.27, "least_direct_gap_at": "near k = (0.28, 0.02, 0.37)", "band_gap_with_spin_orbit_eV": null}, "structure": {"cell": {"a": 7.345, "b": 12.799, "c": 8.782, "beta": 106.36}, "sites": [["Cs", "4g", 0, 0.1675, 0], ["Ce", "2c", 0, 0, 0.5], ["Pu", "4h", 0, 0.3337, 0.5], ["Se", "4i", 0.2687, 0, 0.3159], ["Se", "8j", 0.2262, 0.1651, 0.6835]], "relaxed_in": "r²SCAN+rVV10", "starting_structure": "a calculated one from the Alexandria database"}, "ground_state": {"method": "r²SCAN+rVV10", "program": "dft", "energy_above_hull_meV_per_atom": 19, "band_gap_eV": 0.31, "band_gap_with_spin_orbit_eV": 0.13, "magnetic_order": "ferromagnetic", "kind_of_order_is_decided_in_this_method": false}, "notes_on_the_results": {"notes": ["Both edges belong to the majority spin.", "The remaining notes are on the crystal's structure and ground state.", "The ground state's moments on plutonium are the spins alone, without the orbital moments that spin–orbit coupling brings. The real moments on plutonium, and their order, may be quite different, or they may vanish.", "The magnetic order is undecided, since the states that were compared may fill their orbitals differently."]}, "run_times": {"this_property": ["HSE06 single point with band energies, 2 runs (11 atoms, 3×3×3 k-mesh, bands at 6 k-points, spin-polarised): 10 to 29 min each on 16 vCPUs.", "PBEsol+U single point, 2 runs (11 atoms, 8 k-points, spin-polarised): 25 to 74 s each on 4 vCPUs (Intel Xeon).", "PBEsol+U search for the lowest filling of the orbitals (11 atoms, 8 k-points, spin-polarised, light settings): 6.0 min on 4 vCPUs (Intel Xeon).", "Together these used 11 vCPU-hours."]}}